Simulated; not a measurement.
{"formula": "MoAl4", "space_group": "Cm", "property": "Bader charges", "method": {"name": "r²SCAN, with Bader's analysis of the density", "program": "our DFT code", "known_error": "In our tests on over 100 crystals, our DFT code's and VASP's mean charges of an element differed by 0.01 e in the median, and by about 0.3 e at most, in perchlorates, where our DFT code's match a calculation with all the electrons."}, "notes": ["Sites are numbered by element in the order of the structure's list, and are given only where an element's atoms differ by 0.05 e or more.", "A Bader charge is not an oxidation state: in a salt it's usually smaller, and in an alloy it also counts how the atoms share the space.", "Our own script averages the atoms' charges, and gives any maximum of the density on a bond between two like atoms of a non-metal or metalloid to those atoms.", "Electrons between the atoms, as in an electride, count as an atom's unless the density has a maximum there."], "structure": {"cell": {"a": 5.239, "b": 17.703, "c": 5.194, "beta": 99.67}, "sites": [["Mo", "2a", 0, 0, 0], ["Mo", "4b", 0.1579, 0.3629, 0.6616], ["Al", "2a", 0.4883, 0, 0.8419], ["Al", "2a", 0.8433, 0, 0.4811], ["Al", "4b", 0.171, 0.1176, 0.7743], ["Al", "4b", 0.2924, 0.2336, 0.4127], ["Al", "4b", 0.3147, 0.3755, 0.1841], ["Al", "4b", 0.3353, 0.0768, 0.302], ["Al", "4b", 0.4655, 0.2492, 0.9204]], "relaxed_in": "r²SCAN", "starting_structure": "a calculated one from the Materials Project"}, "values": {"mean_charges_e": {"Mo": -3.17, "Al": 0.79}, "charges_of_unlike_sites_e": {"Mo1": -3.86, "Mo2": -2.82, "Al1": 0.96, "Al2": 0.97, "Al3": 0.9, "Al4": 0.41, "Al5": 0.94, "Al6": 1.19, "Al7": 0.35}, "mean_basin_volumes_Å3": {"Mo": 30.6, "Al": 12.1}}, "ground_state": {"method": "r²SCAN", "program": "our DFT code", "energy_above_hull_meV_per_atom": 44, "magnetic_order": "none"}, "run_times": {"this_property": ["Our DFT code, r²SCAN single point with Bader charges (15 atoms, 400 k-points): 57 s on 16 vCPUs (AMD EPYC)."]}}